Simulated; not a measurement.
{"formula": "Sb2SeBr", "space_group": "R-3m", "property": "orbital make-up of the electronic states", "method": {"name": "r²SCAN+rVV10, with Löwdin's projections of the states", "program": "our DFT code", "known_error": "In our tests on 61 crystals, our DFT code and VASP agreed within 0.05 eV on a centre and 1 point on a share nine times in ten, but another choice of orbitals often changes a share by 10 to 60% of itself, and typically moves a centre by 0.1 eV, or by 0.3 for an early metal's d and 0.7 for a metal's p."}, "notes": ["Our DFT code projects the states on free atoms' orbitals, made orthogonal by Löwdin's method, and our own script averages over energy, so counts and shares are approximate.", "A shell's centre is the mean energy of the middle 80% of its filled states, over all its element's atoms, and its marks are the means around their 10% and 90% points. Its count includes its share of the bonds, so a formally empty shell has one too.", "Energies are from the valence-band top, and states are counted down to −17 eV. A shell may have gaps between its marks, so its centre is a mean and needn't be a level. Weight in a distant band can pull a mark far out, and the centre too.", "The shares of the highest filled and the lowest empty state are means over any states that are degenerate with them. Those within 0.3 eV can differ, since a flatter band nearby can outweigh that state.", "The rest of the states lies in shells that aren't named, such as most elements' outer s, or in no orbital, as between the atoms.", "These states are calculated without spin–orbit coupling, which would split Br 4p, Sb 5p and Se 4p, and could mix or swap the make-up of the band edges.", "The remaining notes are on the crystal's structure and ground state.", "With spin–orbit coupling a gap in r²SCAN+rVV10 is usually too narrow, so it needn't be nearer the real one than the gap without."], "caution": "The crystal's structure or ground state is in some doubt; see the notes after the results.", "values": {"filled_shells": {"Sb 5s": {"electrons_per_atom": 1.9, "centre_eV": -8.79, "lower_mark_eV": -11.8, "upper_mark_eV": -2.5}, "Sb 5p": {"electrons_per_atom": 2.7, "centre_eV": null, "lower_mark_eV": null, "upper_mark_eV": -0.8}, "Se 4p": {"electrons_per_atom": 4.4, "centre_eV": -3.6, "lower_mark_eV": -6.8, "upper_mark_eV": -1.6}, "Br 4p": {"electrons_per_atom": 5.3, "centre_eV": -3.71, "lower_mark_eV": -5.5, "upper_mark_eV": -2.1}}, "shares_within_0.3_eV_of_the_valence_band_top_percent": {"Sb 5p": 79, "Sb 5s": 8, "Se 4p": 6, "Br 4p": 3, "the rest": 4}, "shares_within_0.3_eV_of_the_conduction_band_bottom_percent": {"Sb 5p": 70, "Br 4p": 9, "Se 4p": 6, "Sb 5s": 1, "the rest": 14}, "shares_of_the_highest_filled_state_percent": {"Sb 5p": 98, "the rest": 2}, "shares_of_the_lowest_empty_state_percent": {"Sb 5p": 73, "Br 4p": 8, "Sb 5s": 2, "the rest": 16}}, "structure": {"cell": {"a": 4.064, "c": 52.358}, "sites": [["Sb", "6c", 0, 0, 0.0562], ["Sb", "6c", 0, 0, 0.1821], ["Se", "6c", 0, 0, 0.3058], ["Br", "6c", 0, 0, 0.4256]], "relaxed_in": "r²SCAN+rVV10", "starting_structure": "a calculated one, made by putting other elements into a structure from the Materials Project or the Crystallography Open Database and relaxing it with the learned potential PET-OMat"}, "ground_state": {"method": "r²SCAN+rVV10", "program": "our DFT code", "energy_above_hull_meV_per_atom": 53, "magnetic_order": "none"}, "notes_on_the_results": {"notes": ["Part of Sb 5p lies far down, among the s bands, which pull its lower mark down to −9.1 eV, and can pull its centre too, which comes out at −3.52 eV, so neither is given as a value.", "The remaining notes are on the crystal's structure and ground state.", "In r²SCAN+rVV10, a gap as narrow as this crystal's is often half the real one, or less."]}, "run_times": {"this_property": ["Our DFT code, r²SCAN+rVV10 single point with density of states (8 atoms, 8×8×8 k-mesh, 16×16×16 k-mesh for the density of states): 42 s on 16 vCPUs (Intel Xeon)."]}}